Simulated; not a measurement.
{"formula": "Mg2TiO2(BO3)", "space_group": "Pbam", "property": "refractive index and optical absorption", "method": {"name": "r²SCAN+U by independent particles, moved to HSE06's gap, without excitons, local fields, phonons or spin–orbit coupling", "program": "dft", "known_error": "We have no test on magnets, and in our tests on 54 other crystals with direct gaps over 1.2 eV, it missed the refractive index measured below the gap by 3% on average."}, "notes": ["In a magnet one shift for all transitions is crude, and those within an ion's own shell, which colour many such crystals, are missing.", "The onsets share the error of HSE06's gap. In our tests on seven magnetic oxides of Ti or V, HSE06's gap was 0.9 to 2.2 eV wider than the measured one.", "The remaining notes are on the crystal's structure and ground state.", "r²SCAN+U can choose the wrong magnetic order, or give one to a crystal that really has none.", "A U can give moments to a compound with one d electron that really has none, as it does the metal SrVO₃, and VO₂, whose ions really pair."], "values": {"refractive_index_at_long_wavelengths": 1.8, "electronic_permittivity": 3.23, "refractive_index_at_589_nm": 1.82, "refractive_index_at_589_nm_by_polarisation": {"along a": 1.83, "along b": 1.79, "along c": 1.85}, "birefringence_at_long_wavelengths": 0.057, "birefringence_at_589_nm": 0.066, "abbe_number": 41, "onset_of_direct_absorption_at_1_per_μm_eV": 3.71, "onset_above_band_gap_eV": 0.93, "onset_of_direct_absorption_at_10_per_μm_eV": 4.75, "direct_absorption_at_589_nm_per_μm": 0, "efficiency_of_an_ideal_solar_cell_0.5_μm_thick_by_direct_absorption_percent": 1.3}, "structure": {"cell": {"a": 9.278, "b": 12.378, "c": 3.057}, "sites": [["Mg", "2a", 0, 0, 0], ["Mg", "2d", 0, 0.5, 0.5], ["Mg", "4g", 0.0058, 0.2816, 0], ["Ti", "4h", 0.2407, 0.1153, 0.5], ["B", "4h", 0.223, 0.8605, 0.5], ["O", "4g", 0.1098, 0.1422, 0], ["O", "4g", 0.1142, 0.5784, 0], ["O", "4h", 0.1287, 0.3582, 0.5], ["O", "4h", 0.1463, 0.9568, 0.5], ["O", "4h", 0.1459, 0.7644, 0.5]], "relaxed_in": "r²SCAN+U (U = 1.4 eV on Ti)", "starting_structure": "a calculated one from the Materials Project"}, "ground_state": {"method": "r²SCAN+U", "program": "dft", "energy_above_hull_meV_per_atom": 0, "magnetic_order": "antiferromagnetic"}, "notes_on_the_results": {"notes": ["Every transition is moved up by 0.90 eV, which makes the least direct gap 2.83 eV, as in HSE06. The band gap in HSE06 is 2.78 eV, and without phonons nothing is absorbed between the two.", "The transition across r²SCAN+U's least direct gap is forbidden or nearly so: its Kane energy 2|p|²/m is under 0.01 eV. No transition at that point up to 3.0 eV higher has a mean Kane energy of 1 eV.", "Direct absorption that is under 1 per μm, but can still matter in a thick piece, begins at the least direct gap of 2.83 eV.", "Some polarisation reaches 1 per μm at 3.65 eV, and each has done so by 4.74 eV. But they don't all reach it at once until 6.03 eV. By axis, it is first reached at 3.65 eV along a, 4.73 eV along b and 3.73 eV along c.", "Up to 10 eV, the mean ε₂, smoothed by 0.1 eV, has peaks of 0.56 at 4.8 eV, 1.8 at 7.1 eV and 4.6 at 9.2 eV.", "Sunlight (AM1.5G) offers 3.3 mA/cm² above the band gap of 2.78 eV, of which a film 500 nm thick on a mirror, with no reflection at its front, absorbs 0.6 by direct transitions. With only the radiative loss of a perfect absorber with that gap, a film's efficiency would be 1.3%."]}, "run_times": {"this_property": ["HSE06 single point with band energies (72 atoms, 12 k-points, bands at 6 k-points, spin-polarised): 75 s on 32 vCPUs (AMD EPYC).", "r²SCAN+U single point with independent-particle optics (72 atoms, 60 k-points, 30-point k-mesh for the optics, 472 bands, k·p interpolation between the k-points, spin-polarised): 2.9 min on 16 vCPUs (AMD EPYC).", "r²SCAN+U single point with independent-particle optics (72 atoms, 60 k-points, 1 k-point for the optics, 133 empty bands, spin-polarised): 3.0 min on 16 vCPUs (AMD EPYC).", "Together these used 2.2 vCPU-hours."]}}